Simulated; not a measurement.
{"subject": "Diffusion of one Ag adatom on Rh(111) under 3% of biaxial compression", "series": ["Adatoms on Rh(111) under 3% of biaxial compression, in which the adatom changes", "Ag adatoms on Rh(111), under strain, in which the biaxial strain changes"], "substrate": "The cell has Rh₆₄ and one adatom, in 10.37 × 10.37 Å at 60°, and is 22.1 Å high. It was cut from the fcc crystal (a = 3.780 Å in PBEsol), with close-packed rows along x, and its lowest 32 atoms are held. The clean slab was relaxed in each semilocal method, also from one random shake, which found nothing lower by over 0.02 eV. No other reconstruction was tried, whatever the real face does.", "method": {"PBEsol": "Plane-wave PAW in the DFT code, with a cutoff of 420 eV (the middle of a smooth one), 3 × 3 k-points centred on Γ, Gaussian smearing of 0.15 eV extrapolated to zero, and a dipole correction. Sites and saddles were run without spin, unless a test of each found a lower magnetic state. Each site and saddle is converged to 0.03 eV/Å on DFT's own forces, and each saddle's DFT curvature along its path is negative or nearly zero, unless a doubt says otherwise. Forces had an SCF tolerance of 1e-6 eV an atom, which is looser than the default. Each energy had the default, and the program's search for lower electronic states. In a magnetic slab that search keeps the order of the slab's moments.", "r²SCAN+rVV10": "Converged in the same way at its own lattice constant (+0.2%), with a cutoff of 450 eV. Its points began at PBEsol's, and it had no search of its own for other sites or paths.", "RPBE": "Converged in the same way at its own lattice constant (+1.9%), with a cutoff of 420 eV. Its points began at PBEsol's, and it had no search of its own for other sites or paths.", "search": "The learned potential PET-MAD-S v1.6.0 and then PET-OMAD-S v1.0.0, corrected to this case's 10 PBEsol points, proposed the structures. From 6 unlike places it found 2 sites and traced 1 path between sites, and 4 exchanges with one surface atom, of which DFT followed the lowest if it came within about 0.6 eV of the hops. Every energy here is DFT's, but which sites a saddle joins, and the stability of each point in other directions, rest on that corrected potential. An exchange that DFT didn't follow can still end far below the adatom's lowest site.", "left_out": "The energies have no zero-point or thermal part, and no spin–orbit coupling. The cell is neutral, and the surface has no defects but those named."}, "known_errors": ["No measurement on a strained, capped, alloyed or partly covered metal was compared. Against 87 measured barriers on flat faces, mostly of metals, r²SCAN+rVV10's median error is 26% (0.08 eV), more often too high than too low, which misses our mark of 20%. Between cases that share an adatom or a substrate and differ by over 0.1 eV, it has the right order in 169 of 186 pairs, with a mean error of 47% of the mean difference. The measurements have errors too, and those of different laboratories sometimes differ severalfold. On the 67 that all three have, the median errors are 25% in r²SCAN+rVV10, 26% in PBEsol and 19% in RPBE.", "Against 26 measured adsorption energies of metal atoms, nearly all on metals, r²SCAN+rVV10's median error is 26% (0.53 eV; always guessing the measured median gives 15%), and it binds too strongly in 21. That misses our mark of 10%.", "A harder search from other starts, begun on another potential, was made for 24 random cases of this sort. It changed none of 31 barriers by over 0.03 eV, and 2 more had a value in only one of the searches. Rearranged structures are only met by chance, and it met one over 0.1 eV below the usual search's lowest in 1 of those cases. In one its lowest site was 1.6 eV (20%) higher.", "In 15 random cases on flat metals, two more layers with a finer k-mesh and more vacuum changed barriers by a mean of 0.01 eV (2% of their mean size) and at most 0.03 eV, and adsorption energies by a mean of 0.04 eV (1% or less of their mean size) and at most 0.14 eV. In 1 case the larger cell gave no barrier. In one more the two cells' lowest sites were unlike structures, 2.8 eV apart.", "In 11 random cases on flat metals, a wider cell changed barriers by a mean of 0.01 eV (3% of their mean size) and at most 0.07 eV, and adsorption energies by a mean of 0.04 eV (1% of their mean size) and at most 0.11 eV. In one more the two cells' lowest sites were unlike structures, 1.1 eV apart."], "meanings": "An adsorption energy is from the clean slab and the free atom, and is negative where the atom binds. A barrier for hopping is the highest saddle on the lowest route that was found from the adatom's lowest site to a copy of it, less that site's energy. A structure counts as rearranged, and not as a site, if an atom of the slab has left its place, or if the adatom lies over 2 Å below where it would touch the slab from above (by covalent radii).", "doubts": ["Some of these results are doubtful; see the notes after them."], "energies_eV": {"barrier for hopping, in the easiest direction": {"PBEsol": 0.078, "r²SCAN+rVV10": 0.073, "RPBE": 0.058}, "adsorption energy": {"PBEsol": -2.725, "r²SCAN+rVV10": -2.832, "RPBE": -1.947}}, "agreement_between_methods": ["The barrier for hopping spans 0.020 eV among these 3 methods, or 29% of their mean size.", "The adsorption energy spans 0.885 eV among these 3 methods, or 35% of their mean size.", "They agree on the sign of each energy that more than one of them gives."], "rates_per_second": {"about": "At 25, 100, 250 and 400 °C, for crossing one copy of that saddle from the site that its barrier counts from, by transition-state theory with no tunnelling or recrossing. Every method takes PBEsol's prefactors, which treat the adatom alone, on a held slab, as a quantum harmonic oscillator. The prefactors haven't been checked against measurements, and an error of 0.1 eV in a barrier changes a rate 49-fold at 25 °C and 5.6-fold at 400 °C.", "hopping, in the easiest direction": {"prefactor": "1.2e12, 1.2e12, 1.2e12, 1.2e12 (from vibrations of 1.6, 1.6 and 4.4 THz at the site, and 2.1 and 4.4 THz across the saddle)", "note": "The barrier is under 3 kT from 25 °C in r²SCAN+rVV10 and RPBE, and from 100 °C in PBEsol. The motion is then no longer by separate hops, and the rate is only a scale.", "PBEsol": "6.0e10, 1.1e11, 2.2e11, 3.3e11", "r²SCAN+rVV10": "7.3e10, 1.3e11, 2.5e11, 3.5e11", "RPBE": "1.3e11, 2.1e11, 3.4e11, 4.6e11", "fastest_over_slowest": "2.2, 1.9, 1.6, 1.4"}}, "routes_in_PBEsol": {"barrier for hopping, in the easiest direction": "Routes of this height span the whole plane. On the corrected potential one of them has 2 moves, of 1.5 and 1.5 Å, and advances by (-2.6, 0.0) Å."}, "sites_and_saddles_in_PBEsol": {"lowest site": {"place": "an fcc hollow (above no atom of the second layer)", "nearest_neighbours_A": "3 Rh at 2.68", "height_over_the_clean_slab's_outermost_atom_A": 2.21, "most_displaced_atom_of_the_slab": "Rh, by 0.03 Å", "adatom's_Bader_charge_e": 0.15, "adatom's_Hirshfeld_moment_muB": 0.0, "change_in_the_work_function_eV": -0.64, "atoms_around_the_adatom_A": "Ag 0.00 0.00 0.00; Rh 1.32 -0.76 -2.21; Rh 0.00 1.52 -2.21; Rh -1.32 -0.76 -2.21; Rh 2.59 1.50 -2.20; Rh 0.00 -2.99 -2.20; Rh -2.60 1.50 -2.20"}, "saddle of the hop": {"energy_over_the_lowest_site_eV": 0.078, "place": "a bridge", "nearest_neighbours_A": "2 Rh at 2.62, 1 Rh at 3.10", "height_over_the_clean_slab's_outermost_atom_A": 2.23, "most_displaced_atom_of_the_slab": "Rh, by 0.04 Å", "adatom's_Bader_charge_e": 0.15, "adatom's_Hirshfeld_moment_muB": 0.0, "change_in_the_work_function_eV": -0.65, "adatom's_rough_share_of_the_motion_along_the_path": 0.99, "atoms_around_the_adatom_A": "Ag 0.00 0.00 0.00; Rh -0.70 1.13 -2.26; Rh 0.63 -1.17 -2.26; Rh 1.90 1.10 -2.19; Rh -1.98 -1.14 -2.20; Rh 0.61 3.35 -2.23; Rh 3.21 -1.15 -2.23; Rh -3.29 1.10 -2.23; Rh -0.69 -3.40 -2.23"}, "other site 1": {"energy_over_the_lowest_site_eV": 0.022, "place": "an hcp hollow (above an atom of the second layer)", "nearest_neighbours_A": "3 Rh at 2.69", "height_over_the_clean_slab's_outermost_atom_A": 2.23, "most_displaced_atom_of_the_slab": "Rh, by 0.02 Å", "adatom's_Bader_charge_e": 0.15, "adatom's_Hirshfeld_moment_muB": 0.0, "change_in_the_work_function_eV": -0.64, "atoms_around_the_adatom_A": "Ag 0.00 0.00 0.00; Rh -1.31 0.76 -2.22; Rh 0.00 -1.52 -2.22; Rh 1.31 0.76 -2.22; Rh -2.60 -1.50 -2.22; Rh 0.00 3.00 -2.22; Rh 2.60 -1.50 -2.22"}}, "clean_surface": {"work_function_eV": {"PBEsol": 5.37, "r²SCAN+rVV10": 5.32, "RPBE": 5.04}, "top_layer's_d_band_centre_from_the_Fermi_level_eV": {"PBEsol": {"Rh": -2.06}}, "largest_Hirshfeld_moment_of_an_atom_muB": {"PBEsol": 0.0, "r²SCAN+rVV10": 0.25, "RPBE": 0.0}}, "free_atom": {"moment_muB": {"PBEsol": 1.0, "r²SCAN+rVV10": 1.0, "RPBE": 1.0}}, "notes_on_the_results": {"doubts": ["The clean slab is magnetic in r²SCAN+rVV10 (up to 0.25 μB on an atom), but not in PBEsol and RPBE. That magnetism may be an error of the functional, which its values then carry."]}, "run_times": ["r²SCAN+rVV10 relaxation of a bulk metal in the DFT code (1 atoms): 9 s on 8 vCPUs (AMD EPYC).", "r²SCAN+rVV10 relaxation of a clean slab (64 atoms): 1,235 s on 16 vCPUs (AMD EPYC).", "PBEsol relaxation of a bulk metal in the DFT code (1 atoms): 8 s on 8 vCPUs (AMD EPYC).", "PBEsol relaxation of a clean slab, 2 runs (64 atoms): 168 to 600 s each on 16 vCPUs (Intel Xeon).", "search for sites and paths on the learned potential PET-MAD-S v1.6.0 (65 atoms): 185 s on 8 vCPUs (Intel Xeon).", "PBEsol single points that steer the search in the DFT code, 2 runs (65 atoms): 14 to 19 s each on one H100.", "search for sites and paths on the learned potential PET-OMAD-S v1.0.0, corrected to the DFT points so far, 2 runs (65 atoms): 66 to 139 s each on 8 vCPUs (Intel Xeon).", "PBEsol points that settle a minimum, and its search for lower states, in the DFT code, 2 runs (65 atoms): 28 s each on one H100.", "PBEsol points that settle a saddle, and its search for lower states, in the DFT code (65 atoms): 26 s on one H100.", "PBEsol single point of a clean slab, with the search for lower states, in the DFT code (64 atoms): 318 s on 16 vCPUs (AMD EPYC).", "PBEsol states of a free atom in the DFT code (1 atoms): 9 s on 8 vCPUs (AMD EPYC).", "PBEsol single points for the adatom's vibrations in the DFT code, 2 runs (65 atoms): 18 to 26 s each on one H100.", "r²SCAN+rVV10 single point of a clean slab, with the search for lower states, in the DFT code (64 atoms): 575 s on 16 vCPUs (Intel Xeon).", "r²SCAN+rVV10 states of a free atom in the DFT code (1 atoms): 28 s on 8 vCPUs (AMD EPYC).", "r²SCAN+rVV10 points that settle a minimum, and its search for lower states, in the DFT code, 2 runs (65 atoms): 33 to 43 s each on one H100.", "r²SCAN+rVV10 points that settle a saddle, and its search for lower states, in the DFT code (65 atoms): 44 s on one H100.", "RPBE relaxation of a bulk metal in the DFT code (1 atoms): 8 s on 8 vCPUs (AMD EPYC).", "RPBE relaxation of a clean slab, 2 runs (64 atoms): 70 to 372 s each on 16 vCPUs (AMD EPYC, Intel Xeon).", "RPBE single point of a clean slab, with the search for lower states, in the DFT code (64 atoms): 419 s on 16 vCPUs (Intel Xeon).", "RPBE states of a free atom in the DFT code (1 atoms): 10 s on 8 vCPUs (AMD EPYC).", "RPBE points that settle a minimum, and its search for lower states, in the DFT code, 2 runs (65 atoms): 30 to 40 s each on one H100.", "RPBE points that settle a saddle, and its search for lower states, in the DFT code (65 atoms): 40 s on one H100."]}